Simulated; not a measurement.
{"formula": "LaPdGe3", "space_group": "P2/m", "property": "relaxed structure and formation energy", "method": {"name": "r²SCAN", "program": "dft", "known_error": "On alloys and other crystals with few anions or none in our tests, it missed measured formation enthalpies by 0.05 eV per atom and volumes by 1.5% on average. Its competing phases and elements may have used any of our builds. Put on one zero, their energies agreed within 0.13 meV per atom in nine of ten, but about one magnetic run in fifty ended in another state."}, "notes": ["A learned potential took the relaxation's first steps, and DFT finished it. No distortion of lower symmetry was looked for, except any that an order of spins or orbitals brings, so the crystal may be unstable against one.", "The hull is built from a list of measured and predicted phases of these elements, in the same method. Most of those were relaxed by a learned potential and then loosely by DFT, which in a few left the potential's cell as it was.", "In our tests the cohesive energies of 22 transition metals missed by 0.4 eV per atom on average, and a compound carries its elements' errors in proportion.", "The states at the Fermi level are averaged over about 0.1 eV.", "A label such as Ge1 counts that element's sites, in the structure's order.", "The formation energy is relative to double hcp La, fcc Pd (ferromagnetic in r²SCAN, unlike the real metal; the moments lower that metal by about 10 meV per Pd atom) and diamond Ge."], "structure": {"cell": {"a": 4.328, "b": 4.28, "c": 11.515, "beta": 100.78}, "sites": [["La", "2m", 0.1681, 0, 0.335], ["Pd", "2n", 0.4176, 0.5, 0.7796], ["Ge", "2m", 0.3753, 0, 0.8942], ["Ge", "2n", 0.0385, 0.5, 0.1083], ["Ge", "2n", 0.2793, 0.5, 0.5603]], "relaxed_in": "r²SCAN", "before_relaxation": {"source": "a calculated one from the Alexandria database", "space_group": "P2/m", "cell": {"a": 4.354, "b": 4.288, "c": 11.614, "beta": 100.66}, "sites": [["La", "2m", 0.1686, 0, 0.3343], ["Pd", "2n", 0.413, 0.5, 0.777], ["Ge", "2m", 0.372, 0, 0.8939], ["Ge", "2n", 0.0448, 0.5, 0.1088], ["Ge", "2n", 0.2773, 0.5, 0.5596]]}}, "values": {"formation_energy_eV_per_atom": -0.676, "energy_above_hull_meV_per_atom": 32, "cohesive_energy_eV_per_atom": 4.61, "band_gap_eV": 0.0, "states_at_fermi_level_per_eV_per_atom": 0.32, "unenhanced_sommerfeld_coefficient_mJ_per_K2_per_mol_of_atoms": 0.75, "density_g_per_cm3": 7.34, "volume_Å3_per_atom": 20.95, "magnetic_order": "none", "dimensions_of_bonding": 3, "is_polar": false, "nearest_neighbours_Å": {"Ge–Ge": 2.45, "Pd–Ge": 2.46, "La–Ge": 3.19}, "neighbours": {"La": "10 Ge at 3.19 to 3.58 Å and 4 Pd (2 at 3.23 and 2 at 3.39 Å)", "Pd": "5 Ge at 2.46 to 2.55 Å and 4 La (2 at 3.23 and 2 at 3.39 Å)", "Ge1": "3 Ge (1 at 2.47 and 2 at 2.79 Å), 2 Pd at 2.54 Å and 2 La at 3.19 and 3.58 Å [2 more Ge at 3.32 Å]", "Ge2": "3 Ge (1 at 2.45 and 2 at 2.79 Å), 2 Pd at 2.46 and 2.55 Å and 2 La at 3.34 Å [2 more Ge at 3.32 Å]", "Ge3": "1 Pd at 2.48 Å, 2 Ge at 2.55 and 2.56 Å and 6 La (2 at 3.26, 2 at 3.27 and 2 at 3.33 Å)"}, "lowest_mixture_of_other_formulas": [{"formula": "LaPdGe2", "space_group": "Cmcm", "share_of_atoms": 0.8, "formation_energy_eV_per_atom": -0.885, "structure_is_by_analogy": true}, {"formula": "Ge", "share_of_atoms": 0.2}], "energy_above_that_mixture_meV_per_atom": 32}, "notes_on_the_results": {"notes": ["Another structure of this formula, one built by analogy with a form of LaNiGe₃, in space group I4mm, lies 30 meV per atom below the crystal. That structure has a formation energy of −0.706 eV per atom and 20.3 Å³ per atom, and is listed with 5 atoms in its primitive cell. On its own mesh of k-points, that structure's gap is zero in r²SCAN.", "No lower state came from starting with parallel or opposed spins."]}, "run_times": {"relaxation_and_ground_state": ["The learned potential PET-MAD, first guess at the structure, which DFT may not use (10 atoms): 20 s on 4 vCPUs (AMD EPYC).", "r²SCAN single point, 3 runs (10 atoms): from 16 s (50 k-points, spin-polarised) to 23 s (144 k-points, light settings) on 4 vCPUs (Intel Xeon), summing to 59 s.", "r²SCAN single point, 9 runs: from 8 s (10 atoms, 144 k-points, spin-polarised, light settings) to 29 s (20 atoms, 72 k-points, spin-polarised, light settings) on 16 vCPUs, summing to 2.9 min.", "r²SCAN relaxation (10 atoms, 210 k-points, 7 steps): 27 s on 16 vCPUs (Intel Xeon).", "r²SCAN single point with band energies (10 atoms, 243 k-points, bands at 323 k-points): 27 s on 16 vCPUs (Intel Xeon).", "Together these used 65 vCPU-minutes."]}}